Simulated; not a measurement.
{"formula": "Ni2AuIn", "space_group": "P4/mmm", "property": "optical response and colour of a metal", "method": {"name": "r²SCAN", "program": "dft", "known_error": "In our tests on 21 metals, its reflectance near 633 nm missed the measured one by 4 percentage points in the median, but by 19 to 28 in copper, TiN and AuAl₂, and in an earlier test by 38 in VN."}, "notes": ["The spectrum is that of independent particles, without local fields or spin–orbit coupling. The free electrons' damping isn't calculated, but taken as 0.1 eV. The transitions between bands are smeared by 0.1 eV, and their lifetimes, which would smooth peaks and dips, are left out.", "A reflectance is a flat surface's at normal incidence, and the colour is that of its mirror reflection in daylight. They and ε are means over polarisations. The film is free-standing and has that mean ε, and the sunlight is AM1.5G. The sphere is far smaller than the wavelength, and a value for a range is a mean over photon energy. The dip is the lowest clear local minimum from 390 to 750 nm, and its place is only rough.", "r²SCAN puts the filled d bands of Au too high, so any transitions from them begin too low, in a true metal by some tenths of an eV.", "The lowest plasmon is taken as the first energy at which ε₁ rises through zero with an ε₂ under 2, or under 5 if that zero is sharp."], "values": {"unscreened_plasma_energy_of_free_electrons_eV": 3.61, "least_unscreened_plasma_energy_over_polarisations_eV": 3.24, "polarisation_of_plasmon_and_onset": "along c", "lowest_plasmon_eV": null, "interband_onset_eV": null, "reflectance_percent": {"450 nm": 48, "550 nm": 54, "633 nm": 57, "650 nm": 58}, "permittivity_at_633_nm": {"ε1": -4.0, "ε2": 16}, "dip_in_reflectance": {"wavelength_nm": 410, "reflectance_percent": 42}, "interband_ε2": {"0.5 eV": 43, "0.75 eV": 78, "1 eV": 74, "1.25 eV": 39, "1.5 eV": 24, "2 eV": 16, "3 eV": 11, "5 eV": 8.3}, "plasmonic_quality_−ε1/ε2_at_633_nm": 0.25, "colour_CIELAB": {"L*": 79, "a*": 0, "b*": 6, "C*": 6}, "sunlight_absorbed_by_an_opaque_piece_percent": 38, "daylight_through_a_10_nm_film_percent": 28, "width_of_hyperbolic_range_eV": 0.0, "absorption_of_a_small_sphere_in_water_um2_per_um3": {"400 to 700 nm": 18, "700 to 1350 nm": 4.3}, "mean_interband_ε2_from_800_to_2500_nm": 55}, "structure": {"cell": {"a": 4.004, "c": 3.584}, "sites": [["Ni", "2e", 0, 0.5, 0.5], ["Au", "1a", 0, 0, 0], ["In", "1c", 0.5, 0.5, 0]], "relaxed_in": "r²SCAN", "starting_structure": "a calculated one from the Alexandria database"}, "ground_state": {"method": "r²SCAN", "program": "dft", "energy_above_hull_meV_per_atom": 44, "magnetic_order": "none"}, "notes_on_the_results": {"notes": ["The free electrons' plasma energy is 3.61 eV (3.2 across c and 4.3 along c). The plasmon is given for light polarised along c, where the crystal conducts best. That polarisation's ε₁ first rises through zero at 0.46 eV, but with an ε₂ of 64 that is too damped to count as a plasmon. That polarisation has no plasmon up to 24 eV.", "Up to 8 eV, the mean ε₂ of the transitions between bands has local peaks of 84 at 0.8 eV, 15 at 3.3 eV and 9.1 at 4.8 eV. For light polarised along c, the ε₂ of the transitions between bands is already over 1 at 0.3 eV, the lowest energy that is looked at, so no onset is given.", "At 633 nm, by axis, ε is 0.10 + 18i across c and −12 + 14i along c. Depending on the polarisation, it reflects 51% across c and 69% along c, a contrast of 18 points.", "Between 0.5 and 5 eV, a small sphere of it in water absorbs with its most prominent peak at 4.18 eV, where its cross-section for each volume is 58 μm² per μm³ and ε is −1.7 + 7.1i. The sphere's plasmon needs ε₁ near −3.5 and a small ε₂.", "From 1.96 eV to 2.37 eV, ε₁ is negative for one polarisation and positive for another, and that is the widest of several such stretches. But to count as hyperbolic it has to be larger in size than ε₂ in both, and no such range is 0.05 eV wide. Within that stretch it comes nearest at 2.12 eV, where ε is 1.2 + 18i across c and −9.2 + 12i along c."]}, "run_times": {"this_property": ["r²SCAN single point with independent-particle optics (4 atoms, 1,008 k-points, 252-point k-mesh for the optics, 65 bands, k·p interpolation between the k-points): 41 s on 4 vCPUs (AMD EPYC)."]}}